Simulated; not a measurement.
{"series": "Responses to fields and strains: ZrO2 with n Pb on cation sites and n anion vacancies, in a cell of 32 formula units, stress-free", "what_changes": "the number n", "about": "These values are gathered from the members' own records, and the series may have further members that aren't given here. A pair of members is compared in the methods that have both. The methods disagree on it if two put it in opposite orders, each by more than any stated margin, and it's otherwise too close to tell if one is within that margin. Signs are counted likewise. A percentage is null where the mean size is within the margin. Agreement between methods doesn't show that they're right.", "quantities": [{"quantity": "the polar phase's mean static permittivity", "methods_and_checks": ["DFT, for one domain at 0 K, from structures that the learned potential PET-MAD proposed. Each functional has its own relaxations. Against measurements, the static permittivity of stress-free cells in r²SCAN+rVV10 had errors of −31 to +145% (8 values) in HfO2 and its alloys and −11 to +27% (6 values) in ZrO2 and its alloys."], "members": [{"member": "n = 0 (Zr32O64)", "r²SCAN+rVV10": 25.0, "r²SCAN": 25.8, "PBEsol": 26.4, "LDA": 24.5, "HSE06": 24.8}, {"member": "n = 1 (Zr31PbO63)", "r²SCAN+rVV10": 25.5, "r²SCAN": 26.3, "PBEsol": 26.9, "LDA": 25.1, "HSE06": 25.4}, {"member": "n = 2 (Zr30Pb2O62)", "r²SCAN+rVV10": 26.0, "r²SCAN": 26.9, "PBEsol": 27.4, "LDA": 25.6, "HSE06": 26.0}, {"member": "n = 3 (Zr29Pb3O61)", "r²SCAN+rVV10": 27.5, "r²SCAN": 28.9, "PBEsol": 29.6, "LDA": 27.4, "HSE06": 28.9}], "agreement": {"margin": 0.3, "all methods": {"on_each_member's_sign": {"agree": 4, "disagree": 0}, "on_each_pair's_order": {"agree": 6, "disagree": 0}}, "r²SCAN against r²SCAN+rVV10": {"on_each_member's_sign": {"agree": 4, "disagree": 0}, "on_each_pair's_order": {"agree": 6, "disagree": 0}, "mean_difference": 0.975, "mean_absolute_difference_as_percent_of_the_mean_size": 3.7, "mean_absolute_difference_in_changes_between_members_as_percent_of_their_mean_size": 23.7}, "PBEsol against r²SCAN+rVV10": {"on_each_member's_sign": {"agree": 4, "disagree": 0}, "on_each_pair's_order": {"agree": 6, "disagree": 0}, "mean_difference": 1.57, "mean_absolute_difference_as_percent_of_the_mean_size": 6.1, "mean_absolute_difference_in_changes_between_members_as_percent_of_their_mean_size": 26.3}, "LDA against r²SCAN+rVV10": {"on_each_member's_sign": {"agree": 4, "disagree": 0}, "on_each_pair's_order": {"agree": 6, "disagree": 0}, "mean_difference": -0.35, "mean_absolute_difference_as_percent_of_the_mean_size": 1.3, "mean_absolute_difference_in_changes_between_members_as_percent_of_their_mean_size": 15.0}, "HSE06 against r²SCAN+rVV10": {"on_each_member's_sign": {"agree": 4, "disagree": 0}, "on_each_pair's_order": {"agree": 6, "disagree": 0}, "mean_difference": 0.275, "mean_absolute_difference_as_percent_of_the_mean_size": 1.6, "mean_absolute_difference_in_changes_between_members_as_percent_of_their_mean_size": 61.2}}}, {"quantity": "the polar phase's e33, in C/m²", "methods_and_checks": ["DFT, for one domain at 0 K, from structures that the learned potential PET-MAD proposed. Each functional has its own relaxations. Signs are for an axis along the polarisation, as counted from the fluorite structure. This quantity wasn't checked against measurements in HfO2 or ZrO2."], "members": [{"member": "n = 0 (Zr32O64)", "r²SCAN+rVV10": -1.66, "r²SCAN": -1.48, "PBEsol": -1.56, "LDA": -1.78, "HSE06": -1.41}, {"member": "n = 1 (Zr31PbO63)", "r²SCAN+rVV10": -1.55, "r²SCAN": -1.35, "PBEsol": -1.46, "LDA": -1.72, "HSE06": -1.27}, {"member": "n = 2 (Zr30Pb2O62)", "r²SCAN": -1.25, "PBEsol": -1.38, "LDA": -1.64, "HSE06": -1.18}, {"member": "n = 3 (Zr29Pb3O61)", "r²SCAN": -1.6, "PBEsol": -1.84, "LDA": -1.98, "HSE06": -1.71}]}, {"quantity": "the polar phase's d33 with its plane clamped, in pm/V", "methods_and_checks": ["DFT, for one domain at 0 K, from structures that the learned potential PET-MAD proposed. Each functional has its own relaxations. Signs are for an axis along the polarisation, as counted from the fluorite structure. This quantity wasn't checked against measurements in HfO2 or ZrO2."], "members": [{"member": "n = 0 (Zr32O64)", "r²SCAN+rVV10": -4.43, "r²SCAN": -3.9, "PBEsol": -4.29, "LDA": -4.76, "HSE06": -3.56}, {"member": "n = 1 (Zr31PbO63)", "r²SCAN+rVV10": -4.37, "r²SCAN": -3.75, "PBEsol": -4.25, "LDA": -4.89, "HSE06": -3.38}, {"member": "n = 2 (Zr30Pb2O62)", "r²SCAN": -3.76, "PBEsol": -4.37, "LDA": -5.08, "HSE06": -3.45}, {"member": "n = 3 (Zr29Pb3O61)", "r²SCAN": -5.22, "PBEsol": -6.35, "LDA": -6.58, "HSE06": -5.68}]}, {"quantity": "the tetragonal phase's mean static permittivity", "methods_and_checks": ["DFT, for one domain at 0 K, from structures that the learned potential PET-MAD proposed. Each functional has its own relaxations. Against measurements, the static permittivity of stress-free cells in r²SCAN+rVV10 had errors of −31 to +145% (8 values) in HfO2 and its alloys and −11 to +27% (6 values) in ZrO2 and its alloys."], "members": [{"member": "n = 0 (Zr32O64)", "r²SCAN+rVV10": 48.7, "r²SCAN": 56.8, "PBEsol": 51.5, "LDA": 40.2, "HSE06": 52.3}, {"member": "n = 1 (Zr31PbO63)", "note": "In HSE06 the tetragonal cell has distorted with the cell's own period, and only 59% of the Hf and Zr that could have eight bonds keep them. That can halve its permittivity. The other methods are in a less distorted form.", "r²SCAN+rVV10": 52.6, "r²SCAN": 85.2, "PBEsol": 59.8, "LDA": 41.7, "HSE06": 43.6}, {"member": "n = 2 (Zr30Pb2O62)", "note": "In r²SCAN, PBEsol and HSE06 the tetragonal cell has distorted with the cell's own period, and only 71% of the Hf and Zr that could have eight bonds keep them. That can halve its permittivity. The other methods are in a less distorted form.", "r²SCAN+rVV10": 36.8, "r²SCAN": 37.5, "PBEsol": 39.1, "LDA": 40.5, "HSE06": 36.4}, {"member": "n = 3 (Zr29Pb3O61)", "note": "In every method the tetragonal cell has distorted with the cell's own period, and only 33 to 50% of the Hf and Zr that could have eight bonds keep them. That can halve its permittivity.", "r²SCAN+rVV10": 31.1, "r²SCAN": 32.6, "PBEsol": 32.7, "LDA": 38.0, "HSE06": 31.6}], "agreement": {"margin": 0.4, "all methods": {"on_each_member's_sign": {"agree": 4, "disagree": 0}, "on_each_pair's_order": {"agree": 4, "disagree": 1, "too_close_to_tell": 1}}, "r²SCAN against r²SCAN+rVV10": {"on_each_member's_sign": {"agree": 4, "disagree": 0}, "on_each_pair's_order": {"agree": 6, "disagree": 0}, "mean_difference": 10.7, "mean_absolute_difference_as_percent_of_the_mean_size": 25.4, "mean_absolute_difference_in_changes_between_members_as_percent_of_their_mean_size": 133.9}, "PBEsol against r²SCAN+rVV10": {"on_each_member's_sign": {"agree": 4, "disagree": 0}, "on_each_pair's_order": {"agree": 6, "disagree": 0}, "mean_difference": 3.47, "mean_absolute_difference_as_percent_of_the_mean_size": 8.2, "mean_absolute_difference_in_changes_between_members_as_percent_of_their_mean_size": 22.6}, "LDA against r²SCAN+rVV10": {"on_each_member's_sign": {"agree": 4, "disagree": 0}, "on_each_pair's_order": {"agree": 5, "disagree": 0, "too_close_to_tell": 1}, "mean_difference": -2.2, "mean_absolute_difference_as_percent_of_the_mean_size": 17.7, "mean_absolute_difference_in_changes_between_members_as_percent_of_their_mean_size": 85.9}, "HSE06 against r²SCAN+rVV10": {"on_each_member's_sign": {"agree": 4, "disagree": 0}, "on_each_pair's_order": {"agree": 5, "disagree": 1}, "mean_difference": -1.33, "mean_absolute_difference_as_percent_of_the_mean_size": 8.0, "mean_absolute_difference_in_changes_between_members_as_percent_of_their_mean_size": 50.7}}}, {"quantity": "the monoclinic phase's mean static permittivity", "methods_and_checks": ["DFT, for one domain at 0 K, from structures that the learned potential PET-MAD proposed. Each functional has its own relaxations. Against measurements, the static permittivity of stress-free cells in r²SCAN+rVV10 had errors of −31 to +145% (8 values) in HfO2 and its alloys and −11 to +27% (6 values) in ZrO2 and its alloys."], "members": [{"member": "n = 0 (Zr32O64)", "r²SCAN+rVV10": 19.8, "r²SCAN": 20.1, "PBEsol": 20.6, "LDA": 19.5, "HSE06": 19.2}, {"member": "n = 1 (Zr31PbO63)", "r²SCAN+rVV10": 20.4, "r²SCAN": 20.7, "PBEsol": 21.3, "LDA": 20.1, "HSE06": 19.9}, {"member": "n = 2 (Zr30Pb2O62)", "r²SCAN+rVV10": 21.2, "r²SCAN": 21.9, "PBEsol": 22.5, "LDA": 21.2, "HSE06": 21.7}, {"member": "n = 3 (Zr29Pb3O61)", "r²SCAN+rVV10": 21.8, "r²SCAN": 22.2, "PBEsol": 22.7, "LDA": 21.4, "HSE06": 21.5}], "agreement": {"margin": 0.2, "all methods": {"on_each_member's_sign": {"agree": 4, "disagree": 0}, "on_each_pair's_order": {"agree": 5, "disagree": 0, "too_close_to_tell": 1}}, "r²SCAN against r²SCAN+rVV10": {"on_each_member's_sign": {"agree": 4, "disagree": 0}, "on_each_pair's_order": {"agree": 6, "disagree": 0}, "mean_difference": 0.425, "mean_absolute_difference_as_percent_of_the_mean_size": 2.0, "mean_absolute_difference_in_changes_between_members_as_percent_of_their_mean_size": 19.1}, "PBEsol against r²SCAN+rVV10": {"on_each_member's_sign": {"agree": 4, "disagree": 0}, "on_each_pair's_order": {"agree": 5, "disagree": 0, "too_close_to_tell": 1}, "mean_difference": 0.975, "mean_absolute_difference_as_percent_of_the_mean_size": 4.7, "mean_absolute_difference_in_changes_between_members_as_percent_of_their_mean_size": 22.1}, "LDA against r²SCAN+rVV10": {"on_each_member's_sign": {"agree": 4, "disagree": 0}, "on_each_pair's_order": {"agree": 5, "disagree": 0, "too_close_to_tell": 1}, "mean_difference": -0.25, "mean_absolute_difference_as_percent_of_the_mean_size": 1.2, "mean_absolute_difference_in_changes_between_members_as_percent_of_their_mean_size": 17.6}, "HSE06 against r²SCAN+rVV10": {"on_each_member's_sign": {"agree": 4, "disagree": 0}, "on_each_pair's_order": {"agree": 5, "disagree": 0, "too_close_to_tell": 1}, "mean_difference": -0.225, "mean_absolute_difference_as_percent_of_the_mean_size": 2.3, "mean_absolute_difference_in_changes_between_members_as_percent_of_their_mean_size": 51.5}}}]}